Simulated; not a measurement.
{"material": "amorphous B₀.₆Hf₀.₄O₁.₀₃N₀.₄₄ on 4H-SiC", "family": "amorphous insulators on GaN and silicon carbide", "design": {"channel": "4H-SiC", "host": "B", "guest": "Hf", "share": 0.4, "nitrogen": 0.3}, "what": "one cell of amorphous B₀.₆Hf₀.₄O₁.₀₃N₀.₄₄", "formula": "Hf20B30N22O52", "method": "Quenched from the melt with the learned potential PET-MAD, which also gave the vibrations, and relaxed with its cell in r²SCAN (our DFT code). The gap with vibrations is from one snapshot, so its difference from the gap at rest is noisy. A gap is at Γ. It passes over one filled level for every 20 anions, and up to as many empty ones that are spread over fewer than ten atoms. The optical permittivity is from r²SCAN in VASP.", "check_against_measurements": {"summary": "Barriers for holes were compared with 18 photoemission values from three groups, mostly of simple oxides on GaN. A change of insulator within one group's values was 0.63 eV off, against 1.03 eV for predicting no change, but among the metal oxides alone it was hardly better than predicting no change. Barriers for electrons failed the same check (1.6 eV off, no better than no change), and oxynitrides, the interface's own dipole and the other properties are unchecked.", "properties": {"barrier for holes": {"bar": "missed, with an error in a change of 0.63 eV, where 0.5 was allowed and predicting no change gives 1.03", "least_change_taken_as_resolved": "0.65 eV"}}, "failed": {"barrier for electrons": "an error in a change of 1.63 eV, against a bar of 0.50 and 1.60 for predicting no change"}}, "known_limit": "Against 12 measured cases on GaN and SiC, ten of this method's conduction edges were within about 0.8 eV, as often high as low. MgO's was about 3 eV too low, and that of an oxide of Al and Ti 1.5 eV too high. So a change in the barrier for electrons between insulators was no better than predicting none.", "caveats": ["By our own rule, a cell is partly crystallised if its cations' strongest Bragg peak is over half a perfect crystal's. Glassy ones have 0.15 to 0.4 of it, and some lie between.", "The hybrid's gaps of these glasses can miss those of real films by about 2 eV either way. Silica's is 9.9 eV against a measured 8.9 (Afanas'ev and Stesmans, 2000), and MgO's barriers on GaN are 2.3 eV for holes and 0.1 for electrons, against a measured 1.2 and 2.8 (Supardan and colleagues, 2019)."], "quench_ps": 13.8, "partly_crystallised": false, "density_g_cm3": 5.028, "optical_permittivity_zz": 3.41, "gap_ev": {"r2scan": 4.044, "hse06": 4.958, "dielectric_dependent_pbe0": 6.083, "dielectric_dependent_pbe0_with_vibrations": 5.804}, "cations": {"B": {"anions_around": 2.867, "median_bond_angstrom": 1.411}, "Hf": {"anions_around": 5.8, "median_bond_angstrom": 2.103}}, "largest_force_left_ev_angstrom": 0.032, "structure_from_learned_potential": {"lattice_angstrom": [[11.901, 0.0, 0.0], [0.0, 11.901, 0.0], [0.0, 0.0, 11.901]], "sites_fractional": [["B", 0.0057, 0.382, 0.9131], ["B", 0.1576, 0.8959, 0.949], ["O", 0.6631, 0.8482, 0.0827], ["B", 0.5545, 0.1998, 0.8875], ["N", 0.5234, 0.3271, 0.2918], ["N", 0.111, 0.2076, 0.4792], ["N", 0.8286, 0.915, 0.6164], ["Hf", 0.6161, 0.6566, 0.4079], ["Hf", 0.7141, 0.7907, 0.924], ["N", 0.2046, 0.433, 0.3349], ["B", 0.343, 0.5674, 0.9067], ["N", 0.6682, 0.6406, 0.9893], ["B", 0.3976, 0.4593, 0.8006], ["N", 0.1209, 0.211, 0.6857], ["N", 0.3238, 0.5597, 0.7847], ["N", 0.1472, 0.3034, 0.165], ["B", 0.1239, 0.2712, 0.5797], ["Hf", 0.1627, 0.4723, 0.735], ["N", 0.7878, 0.9643, 0.328], ["Hf", 0.8585, 0.5433, 0.3146], ["O", 0.7693, 0.5825, 0.469], ["O", 0.5725, 0.0192, 0.0522], ["O", 0.6994, 0.6, 0.2502], ["O", 0.7108, 0.1372, 0.4844], ["Hf", 0.9441, 0.9254, 0.8067], ["Hf", 0.3093, 0.1077, 0.8837], ["O", 0.5147, 0.1451, 0.1908], ["O", 0.1631, 0.0139, 0.9574], ["B", 0.3974, 0.4905, 0.1539], ["O", 0.702, 0.3963, 0.0802], ["O", 0.8611, 0.7697, 0.2727], ["B", 0.3689, 0.8818, 0.0026], ["B", 0.1222, 0.2661, 0.8004], ["O", 0.5336, 0.7398, 0.2932], ["O", 0.6007, 0.8037, 0.8057], ["B", 0.7928, 0.8451, 0.3331], ["O", 0.1985, 0.1126, 0.2395], ["N", 0.542, 0.3148, 0.4997], ["B", 0.2184, 0.3901, 0.2285], ["B", 0.5028, 0.2095, 0.2839], ["O", 0.7619, 0.4001, 0.3345], ["O", 0.9605, 0.9141, 0.1701], ["O", 0.0296, 0.3548, 0.7988], ["B", 0.5107, 0.0361, 0.5827], ["O", 0.1704, 0.6906, 0.4064], ["B", 0.1471, 0.181, 0.1654], ["O", 0.8925, 0.5637, 0.9157], ["Hf", 0.7529, 0.2941, 0.4711], ["O", 0.7245, 0.7999, 0.4177], ["O", 0.8921, 0.2308, 0.2235], ["N", 0.9419, 0.4971, 0.1712], ["N", 0.2776, 0.0147, 0.5112], ["Hf", 0.7239, 0.9708, 0.4914], ["B", 0.0736, 0.1002, 0.9704], ["O", 0.2428, 0.5742, 0.6065], ["B", 0.8263, 0.5992, 0.5669], ["O", 0.3617, 0.7314, 0.6706], ["O", 0.7168, 0.3472, 0.6325], ["O", 0.119, 0.8924, 0.3724], ["B", 0.917, 0.8096, 0.1721], ["B", 0.1455, 0.7921, 0.3905], ["B", 0.3118, 0.6316, 0.6785], ["O", 0.9846, 0.5319, 0.4196], ["B", 0.5296, 0.3838, 0.4009], ["N", 0.8892, 0.7024, 0.5927], ["Hf", 0.565, 0.7016, 0.1349], ["B", 0.2867, 0.0202, 0.6198], ["O", 0.6972, 0.448, 0.7999], ["O", 0.1225, 0.1909, 0.8959], ["O", 0.4571, 0.4051, 0.7272], ["O", 0.9128, 0.3383, 0.9647], ["N", 0.4644, 0.8351, 0.0623], ["O", 0.549, 0.4975, 0.3961], ["O", 0.4541, 0.1911, 0.826], ["N", 0.0894, 0.4448, 0.973], ["O", 0.8025, 0.9593, 0.909], ["N", 0.5588, 0.9373, 0.5711], ["O", 0.0645, 0.1391, 0.0866], ["O", 0.3118, 0.2059, 0.0155], ["O", 0.9109, 0.2574, 0.4744], ["Hf", 0.0056, 0.5936, 0.0468], ["B", 0.7491, 0.439, 0.6986], ["N", 0.4943, 0.5416, 0.1496], ["Hf", 0.1652, 0.0616, 0.3951], ["Hf", 0.6272, 0.4426, 0.2164], ["Hf", 0.5543, 0.2764, 0.6866], ["O", 0.5553, 0.2065, 0.0022], ["O", 0.3838, 0.9803, 0.9451], ["O", 0.2286, 0.3329, 0.8174], ["Hf", 0.1449, 0.5206, 0.4513], ["Hf", 0.5178, 0.7954, 0.6648], ["O", 0.5781, 0.6848, 0.5695], ["O", 0.8192, 0.076, 0.0745], ["O", 0.8551, 0.7733, 0.8219], ["O", 0.3881, 0.4559, 0.9213], ["O", 0.1341, 0.3892, 0.5852], ["O", 0.0755, 0.6051, 0.7665], ["O", 0.9891, 0.0949, 0.374], ["O", 0.4744, 0.1525, 0.3827], ["O", 0.1515, 0.6697, 0.0664], ["B", 0.5613, 0.9082, 0.069], ["B", 0.5457, 0.1256, 0.0829], ["O", 0.301, 0.0265, 0.7264], ["N", 0.0378, 0.0047, 0.6928], ["Hf", 0.9165, 0.6318, 0.7581], ["N", 0.2548, 0.8326, 0.9913], ["B", 0.4973, 0.2038, 0.483], ["O", 0.9645, 0.0585, 0.9295], ["B", 0.2398, 0.716, 0.0165], ["B", 0.9983, 0.1915, 0.4414], ["Hf", 0.7408, 0.4941, 0.9547], ["B", 0.8566, 0.8101, 0.5957], ["N", 0.3014, 0.4345, 0.1468], ["N", 0.4854, 0.1446, 0.5902], ["O", 0.328, 0.6415, 0.9858], ["O", 0.9186, 0.7359, 0.0853], ["O", 0.0671, 0.8507, 0.8958], ["B", 0.8552, 0.0353, 0.9792], ["N", 0.8281, 0.5205, 0.6597], ["Hf", 0.8909, 0.0587, 0.2271], ["O", 0.6435, 0.219, 0.8184], ["Hf", 0.239, 0.3514, 0.008], ["B", 0.0795, 0.1031, 0.6833], ["Hf", 0.9712, 0.3327, 0.1272]]}, "structure_after_r2scan": {"lattice_angstrom": [[12.039, -0.229, -0.189], [-0.229, 11.97, 0.117], [-0.189, 0.117, 11.545]], "sites_fractional": [["B", 0.0022, 0.3862, 0.9083], ["B", 0.1589, 0.902, 0.952], ["O", 0.6597, 0.8187, 0.0765], ["B", 0.5434, 0.2393, 0.9449], ["N", 0.5949, 0.2982, 0.3286], ["N", 0.1313, 0.2058, 0.4834], ["N", 0.8291, 0.9222, 0.6093], ["Hf", 0.6073, 0.6511, 0.3931], ["Hf", 0.7294, 0.7608, 0.9292], ["N", 0.1721, 0.4328, 0.341], ["B", 0.3281, 0.5718, 0.9258], ["N", 0.6492, 0.6076, 0.967], ["B", 0.3718, 0.4639, 0.8169], ["N", 0.116, 0.2056, 0.694], ["N", 0.3084, 0.5682, 0.8006], ["N", 0.1109, 0.3083, 0.164], ["B", 0.126, 0.2705, 0.586], ["Hf", 0.1451, 0.4766, 0.7465], ["N", 0.8076, 0.958, 0.3176], ["Hf", 0.8655, 0.5798, 0.2933], ["O", 0.7673, 0.5983, 0.4382], ["O", 0.5906, 0.0028, 0.0772], ["O", 0.685, 0.5994, 0.2274], ["O", 0.7179, 0.126, 0.461], ["Hf", 0.9451, 0.9234, 0.8015], ["Hf", 0.3157, 0.1156, 0.9069], ["O", 0.551, 0.1109, 0.2372], ["O", 0.1645, 0.0201, 0.9611], ["B", 0.3863, 0.4656, 0.1621], ["O", 0.7377, 0.3978, 0.082], ["O", 0.8507, 0.7642, 0.2525], ["B", 0.3699, 0.8862, 0.014], ["B", 0.1143, 0.2635, 0.8064], ["O", 0.503, 0.7052, 0.2735], ["O", 0.6185, 0.7899, 0.803], ["B", 0.7873, 0.8426, 0.3142], ["O", 0.2115, 0.141, 0.2428], ["N", 0.5175, 0.3241, 0.5311], ["B", 0.1867, 0.3904, 0.2336], ["B", 0.5433, 0.187, 0.3236], ["O", 0.8029, 0.4171, 0.2951], ["O", 0.948, 0.9064, 0.1412], ["O", 0.0185, 0.3432, 0.7967], ["B", 0.5392, 0.0383, 0.6084], ["O", 0.1823, 0.6959, 0.4014], ["B", 0.133, 0.1898, 0.1736], ["O", 0.8655, 0.5545, 0.8923], ["Hf", 0.7864, 0.2687, 0.4057], ["O", 0.7022, 0.8035, 0.3844], ["O", 0.8552, 0.2176, 0.2451], ["N", 0.9536, 0.5191, 0.1591], ["N", 0.2987, 0.0239, 0.5225], ["Hf", 0.7233, 0.967, 0.4763], ["B", 0.0713, 0.0994, 0.9784], ["O", 0.2373, 0.5772, 0.6125], ["B", 0.8225, 0.6103, 0.542], ["O", 0.3699, 0.7281, 0.6754], ["O", 0.7517, 0.3558, 0.5431], ["O", 0.1465, 0.8989, 0.3623], ["B", 0.8978, 0.8061, 0.1439], ["B", 0.1655, 0.7975, 0.3837], ["B", 0.307, 0.6346, 0.6875], ["O", 0.9809, 0.5636, 0.413], ["B", 0.5567, 0.3709, 0.4246], ["N", 0.8826, 0.714, 0.573], ["Hf", 0.5423, 0.6731, 0.1149], ["B", 0.3003, 0.0366, 0.6337], ["O", 0.692, 0.3988, 0.731], ["O", 0.1151, 0.2025, 0.9187], ["O", 0.4284, 0.4105, 0.7434], ["O", 0.9161, 0.3454, 0.9721], ["N", 0.4662, 0.8274, 0.0524], ["O", 0.5692, 0.4816, 0.3914], ["O", 0.4728, 0.1929, 0.8604], ["N", 0.088, 0.4678, 0.9412], ["O", 0.8053, 0.9512, 0.9064], ["N", 0.5682, 0.9384, 0.5768], ["O", 0.0595, 0.1186, 0.1026], ["O", 0.3163, 0.2293, 0.024], ["O", 0.9363, 0.2447, 0.4661], ["Hf", 0.9979, 0.5986, 0.0186], ["B", 0.7549, 0.4254, 0.6324], ["N", 0.4906, 0.4989, 0.1442], ["Hf", 0.1899, 0.0696, 0.398], ["Hf", 0.6361, 0.4343, 0.2138], ["Hf", 0.5446, 0.3023, 0.7174], ["O", 0.5643, 0.1996, 0.054], ["O", 0.3842, 0.9982, 0.9899], ["O", 0.2191, 0.3354, 0.8218], ["Hf", 0.1344, 0.5282, 0.4574], ["Hf", 0.5269, 0.789, 0.6623], ["O", 0.5772, 0.6844, 0.5568], ["O", 0.8255, 0.0858, 0.0628], ["O", 0.8596, 0.771, 0.812], ["O", 0.3653, 0.4604, 0.9411], ["O", 0.1253, 0.388, 0.5912], ["O", 0.0622, 0.613, 0.7492], ["O", 0.0158, 0.0971, 0.3558], ["O", 0.4848, 0.1497, 0.418], ["O", 0.1383, 0.6804, 0.0571], ["B", 0.5683, 0.8911, 0.069], ["B", 0.5665, 0.1028, 0.1212], ["O", 0.3067, 0.0501, 0.7443], ["N", 0.0481, 0.9921, 0.6851], ["Hf", 0.9062, 0.6332, 0.7395], ["N", 0.256, 0.8388, 0.9933], ["B", 0.5026, 0.2062, 0.5207], ["O", 0.9672, 0.0568, 0.9237], ["B", 0.2346, 0.7234, 0.0204], ["B", 0.0232, 0.1873, 0.4335], ["Hf", 0.7171, 0.467, 0.9235], ["B", 0.8549, 0.8196, 0.5842], ["N", 0.281, 0.4298, 0.1618], ["N", 0.52, 0.1452, 0.6311], ["O", 0.3226, 0.6459, 0.0088], ["O", 0.8841, 0.7336, 0.053], ["O", 0.0678, 0.854, 0.8995], ["B", 0.8581, 0.0324, 0.9719], ["N", 0.8171, 0.5286, 0.6339], ["Hf", 0.9074, 0.0546, 0.2161], ["O", 0.5966, 0.3343, 0.9023], ["Hf", 0.2158, 0.3514, 0.0126], ["B", 0.0817, 0.0951, 0.6843], ["Hf", 0.9039, 0.3542, 0.1467]]}, "run_times": ["r²SCAN and HSE06 on the channel's crystal in our DFT code (8 atoms): 8 s on 16 vCPUs (Intel Xeon).", "melt, quench and vibrations of the glass with PET-MAD, 6 runs (124 atoms): 1,481 to 2,968 s each on 4 vCPUs (AMD EPYC, Intel Xeon).", "r²SCAN relaxation of the glass in our DFT code, 6 runs (124 atoms): 357 to 1,011 s each on 16 vCPUs (Intel Xeon).", "levels of the glass in our DFT code, once with HSE06 and twice with dielectric-dependent PBE0, 6 runs (124 atoms): 617 to 1,499 s each on 16 vCPUs (Intel Xeon).", "melt and quench of the insulator on the channel with PET-MAD, 10 runs (290 atoms): 651 to 3,764 s each on 16 vCPUs (AMD EPYC, Intel Xeon).", "r²SCAN relaxation of the stack in our DFT code, 10 runs (386 atoms): 271 to 754 s each on 16 vCPUs (Intel Xeon)."]}